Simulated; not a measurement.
{"title": "Electromigration barriers: the Si vacancy on RhSi(010)", "crystal": {"formula": "RhSi", "structure": "MnP type", "space group": "Pnma (62)", "r²SCAN conventional cell's edges in Å, and its angles": [5.544, 3.09, 6.379, 90.0, 90.0, 90.0]}, "face": "An ideal cut, bare and relaxed, with no search for a reconstruction or segregation. It has Rh and Si outermost.", "method": "Plane-wave PAW DFT, in a periodic slab of 96 atoms, 7.6 Å thick, with its lowest layers held, about 15 Å of vacuum and a dipole correction, at the perfect crystal's lattice at 0 K, with no spin–orbit coupling or zero-point energy. The learned potential PET-MAD proposed the starting structures, and gives none of the values. Structures and vibrations are r²SCAN's, without spin, with 0.25 eV of Gaussian smearing and k-points about 0.25 Å⁻¹ apart. Energies are single points on an interpolated mesh that is twice as fine, extrapolated from 0.15 eV of smearing to none, each with a search for lower electronic and magnetic states at 0.25 Å⁻¹. PBEsol and RPBE take those structures, scaled to their own volumes of the crystal. The smooth cutoff's middle is 450 eV in r²SCAN and 360 eV in the others. The vibrations of the saddle of hop 9, the saddle of hop 10 and the saddle of hop 12 were run separately, in 24 minutes on an H100, and aren't among its listed runs.", "lab_check": "This method missed its lab check. The main method differed from 11 measured barriers of a metal's own adatom, on faces of Al, Cu, Ir, Rh and W, by 22% on average (9 too high), and gave no value for 1 more. Our limit for passing is 20%. Vacancies, formation energies and compounds' faces are unchecked.", "our_tests": "In r²SCAN, on pure metals, larger slabs moved 47 defects' easiest barriers on average by 5% of their mean size (0.29 eV at most, and 8 by over 10%), their formation energies by 10% (0.22 eV, and 22), and 39 activation energies by 4% (0.28 eV, and 7). Denser k-points moved barriers and activation energies by under 1% on average, and δD's prefactor by up to twofold. Compounds' faces weren't tested so. A search can miss a lower form or route. ", "about": "As this defect travels it carries 1 Si atom the other way. A migration barrier is the highest saddle of the lowest route found on which the defect advances without end, over the lowest form that has the same atoms, which needn't lie on that route. How much it carries depends on its number too, so the activation energy adds its formation energy, with atoms taken from or given to the bulk. That is an effective energy at 300 °C, with the chemical potentials that the bulk's single defects set at the exact composition. δD is its number per area in equilibrium, with its vibrations' entropy, times its diffusion coefficient and an atom's volume, on a terrace with no steps or thermal expansion. Neither δD nor the activation energy is given where it forms for under 0.15 eV in this slab, since a face with so cheap a defect wouldn't stay as it was cut. Rates are from classical harmonic transition-state theory, with the forms in equilibrium with each other, and are poor for barriers under about 0.15 eV. All methods use r²SCAN's vibrations of all the free atoms, in which any mode under 0.7 THz counts as that, but for a saddle's unstable one. Diffusion is that of a walk on the listed hops. A hop with no prefactor of its own takes that of r²SCAN's limiting one, and a form with no vibrations of its own takes the entropy of r²SCAN's lowest. The walk's count of parallel paths can be threefold off. The temperatures stand for a working chip, an accelerated test and the hottest step in making its wiring, at zero pressure. The current's force isn't calculated here. Lengths are in Å, volumes in Å³, charges in e and moments in μB. Bader charges are rough, and are left out where the program found their basins unstable.", "search": {"about": "The potential tried hops of near atoms of either element into an empty site, and of two in a chain where one alone fell back. The defect had to stay within about 5 Å across, with at most three further misplaced atoms or empty sites, and no deeper than 1.6 Å. That width left out its displaced neighbours. A second search, from another seed, went on from the first. It sought no saddle over 7 eV. r²SCAN screened the likely hops by single points, and refined the lowest routes by climbing-image elastic bands.", "on the potential": {"forms": 106, "elastic bands": 302}, "in r²SCAN": {"single points": 47, "relaxations": 11, "elastic bands": 15}}, "supercell": [[11.0889, 6.3786, 0.0], [0.0, 12.7571, 0.0], [0.0, 0.0, 23.0]], "top layers of the clean face, in r²SCAN": {"Si": {"mean Bader charge": 0.9}, "Rh": {"mean Bader charge": -0.89}}, "forms, with energies over each method's lowest": [{"form": 1, "energy, eV": {"r²SCAN": 0.0, "PBEsol": 0.0, "RPBE": 0.0}, "in r²SCAN": {"parts": [{"part": "Si vacancy", "site's depth under the top": 0.0, "neighbours": {"Rh": "1 at 2.30, 1 at 2.37, 1 at 2.53, 1 at 2.54", "Si": "1 at 2.55"}, "neighbours in the perfect cell": {"Rh": "1 at 2.32, 2 at 2.38, 1 at 2.44", "Si": "1 at 2.58"}, "neighbours' mean Bader charges": {"Rh": -0.87, "Si": 1.0}}], "structure": {"elements, in order": "Si16Rh16Si31Rh32", "positions": [[3.7912, 13.1199, 6.5], [1.019, 2.8265, 6.5], [1.7532, 6.0158, 8.0449], [4.5255, 3.552, 8.0449], [3.7912, 6.7414, 6.5], [1.019, 9.2051, 6.5], [1.7532, 12.3944, 8.0449], [4.5255, 9.9306, 8.0449], [9.3357, 6.7414, 6.5], [6.5634, 9.2051, 6.5], [7.2977, 12.3944, 8.0449], [10.0699, 9.9306, 8.0449], [9.3357, 13.1199, 6.5], [6.5634, 15.5836, 6.5], [7.2977, 6.0158, 8.0449], [10.0699, 16.3092, 8.0449], [2.7837, 4.4812, 6.5], [0.0115, 5.0866, 6.5], [2.7607, 1.8973, 8.0449], [11.0774, 7.6705, 8.0449], [2.7837, 10.8598, 6.5], [0.0115, 11.4652, 6.5], [2.7607, 8.2759, 8.0449], [11.0774, 14.0491, 8.0449], [8.3282, 10.8598, 6.5], [5.5559, 11.4652, 6.5], [8.3052, 8.2759, 8.0449], [5.5329, 7.6705, 8.0449], [8.3282, 17.2384, 6.5], [5.5559, 5.0866, 6.5], [8.3052, 14.6545, 8.0449], [5.5329, 14.0491, 8.0449], [3.798, 13.1042, 9.6041], [1.0214, 2.8384, 9.6081], [1.734, 6.0052, 11.2032], [4.5165, 3.5441, 11.1344], [3.8032, 13.1209, 12.7281], [1.0545, 2.8704, 12.7505], [4.4924, 3.4336, 14.1073], [3.7949, 6.7215, 9.6051], [1.03, 9.2151, 9.5969], [1.7457, 12.3809, 11.1342], [4.5266, 9.9373, 11.1363], [3.7787, 6.6799, 12.7022], [1.0283, 9.2154, 12.6378], [1.7112, 12.531, 14.1255], [4.4482, 9.7479, 14.135], [9.3466, 6.7393, 9.6085], [6.5662, 9.2103, 9.6077], [7.2886, 12.375, 11.1494], [10.0533, 9.9509, 11.1237], [9.361, 6.7453, 12.7188], [6.5673, 9.1854, 12.7199], [7.2595, 12.5211, 14.1245], [10.0647, 9.8352, 14.1041], [9.3351, 13.1039, 9.6052], [6.5725, 15.5871, 9.6077], [7.3078, 6.0006, 11.1399], [10.0597, 16.3234, 11.1249], [9.3762, 13.1457, 12.7328], [6.5962, 15.5655, 12.7291], [7.2877, 6.1527, 14.1169], [10.0541, 16.1548, 14.1258], [2.7972, 4.4851, 9.59], [0.0225, 5.0856, 9.5614], [2.7493, 1.8781, 11.1068], [11.0684, 7.6735, 11.1312], [2.8751, 4.4531, 12.6427], [-0.0145, 5.0407, 12.6344], [2.6947, 1.8831, 14.0865], [11.0114, 7.7038, 14.0734], [2.7935, 10.8583, 9.5801], [0.0228, 11.4728, 9.5749], [2.7531, 8.2884, 11.1062], [11.0672, 14.0217, 11.0992], [2.775, 10.8806, 12.7672], [0.0257, 11.432, 12.763], [2.6868, 8.2327, 13.9965], [11.0846, 14.1436, 14.0506], [8.3343, 10.8565, 9.5839], [5.5666, 11.4634, 9.5835], [8.2936, 8.2899, 11.1146], [5.5208, 7.6443, 11.1063], [8.3026, 10.9014, 12.7837], [5.5315, 11.4087, 12.8039], [8.2426, 8.264, 14.0701], [5.4449, 7.6576, 14.0604], [8.3407, 17.2382, 9.5742], [5.5724, 5.0753, 9.5902], [8.2997, 14.6659, 11.12], [5.5267, 14.0292, 11.1171], [8.3539, 17.2518, 12.7721], [5.606, 5.0564, 12.7443], [8.2425, 14.6252, 14.1145], [5.4603, 14.0664, 14.0825]]}}}, {"form": 2, "energy, eV": {"r²SCAN": 0.38, "PBEsol": 0.32, "RPBE": 0.28}, "in r²SCAN": {"parts": [{"part": "Si vacancy", "site's depth under the top": 0.0}, {"part": "Rh vacancy", "site's depth under the top": 0.1}, {"part": "Rh adatom", "height over the top": 0.61, "straight beneath": "no atom", "neighbours": {"Si": "2 at 2.37, 1 at 2.39, 1 at 2.40", "Rh": "1 at 2.73, 1 at 2.80, 1 at 2.89"}}], "the parts' distances from each other": [2.32, 4.05, 2.4], "other atoms far off any site, with that distance": [["Si", 0.95]]}}, {"form": 3, "energy, eV": {"r²SCAN": 0.41, "PBEsol": 0.28, "RPBE": 0.31}, "in r²SCAN": {"parts": [{"part": "Si vacancy", "site's depth under the top": 0.0}, {"part": "Rh vacancy", "site's depth under the top": 0.1}, {"part": "Si on Rh's site", "site's depth under the top": 0.1}, {"part": "Rh on Si's site", "site's depth under the top": 0.0}, {"part": "Rh adatom", "height over the top": 0.56, "straight beneath": "no atom", "neighbours": {"Si": "2 at 2.32, 1 at 2.42, 1 at 2.43", "Rh": "1 at 2.75, 1 at 2.78"}}], "the parts' distances from each other, from an antisite's lattice site": [5.04, 2.37, 4.59, 3.32, 2.83, 2.37, 2.77, 2.32, 2.4, 3.98], "other atoms far off any site, with that distance": [["Rh", 1.29], ["Si", 0.76]]}}, {"form": 4, "energy, eV": {"r²SCAN": 0.49, "PBEsol": 0.5, "RPBE": 0.43}, "in r²SCAN": {"parts": [{"part": "Si vacancy", "site's depth under the top": 0.0}, {"part": "Rh vacancy", "site's depth under the top": 0.1}, {"part": "Rh adatom", "height over the top": 0.67, "straight beneath": "no atom", "neighbours": {"Si": "1 at 2.23, 2 at 2.37", "Rh": "1 at 2.70, 1 at 2.72, 1 at 2.88"}}], "the parts' distances from each other": [2.37, 4.23, 2.86]}}, {"form": 5, "energy, eV": {"r²SCAN": 0.75, "PBEsol": 0.75, "RPBE": 0.74}, "in r²SCAN": {"parts": [{"part": "Si vacancy", "site's depth under the top": 1.4}, {"part": "Si vacancy", "site's depth under the top": 0.0}, {"part": "Si adatom", "height over the top": 0.4, "straight beneath": "no atom", "neighbours": {"Rh": "1 at 2.30, 1 at 2.40, 1 at 2.44, 1 at 2.49", "Si": "1 at 2.31"}}], "the parts' distances from each other": [2.58, 2.17, 2.31], "other atoms far off any site, with that distance": [["Si", 1.42], ["Rh", 1.36]]}}, {"form": 6, "energy, eV": {"r²SCAN": 0.8, "PBEsol": 0.76, "RPBE": 0.69}, "in r²SCAN": {"parts": [{"part": "Si vacancy", "site's depth under the top": 0.0}, {"part": "Rh vacancy", "site's depth under the top": 0.1}, {"part": "Rh adatom", "height over the top": 0.6, "straight beneath": "no atom", "neighbours": {"Si": "1 at 2.25, 1 at 2.29, 1 at 2.41", "Rh": "1 at 2.76, 1 at 2.83"}}], "the parts' distances from each other": [2.37, 4.05, 2.76], "other atoms far off any site, with that distance": [["Rh", 1.2]]}}, {"form": 7, "energy, eV": {"r²SCAN": 0.84, "PBEsol": 1.0, "RPBE": 0.82}, "in r²SCAN": {"parts": [{"part": "Si vacancy", "site's depth under the top": 0.0}, {"part": "Si vacancy", "site's depth under the top": 0.0}, {"part": "Si adatom", "height over the top": 0.45, "straight beneath": "no atom", "neighbours": {"Si": "1 at 2.35", "Rh": "1 at 2.40, 1 at 2.49, 1 at 2.53, 1 at 2.55"}}], "the parts' distances from each other": [3.89, 2.48, 2.14]}}, {"form": 8, "energy, eV": {"r²SCAN": 0.99, "PBEsol": 0.93, "RPBE": 0.87}, "in r²SCAN": {"parts": [{"part": "Si vacancy", "site's depth under the top": 0.0}, {"part": "Si on Rh's site", "site's depth under the top": 0.1}, {"part": "Rh on Si's site", "site's depth under the top": 0.0}], "the parts' distances from each other, from an antisite's lattice site": [2.37, 4.59, 2.32], "other atoms far off any site, with that distance": [["Rh", 0.94], ["Si", 0.79]]}}, {"form": 9, "energy, eV": {"r²SCAN": 1.15, "PBEsol": 1.18, "RPBE": 1.03}, "in r²SCAN": {"parts": [{"part": "Si vacancy", "site's depth under the top": 0.0}, {"part": "Si vacancy", "site's depth under the top": 0.0}, {"part": "Si adatom", "height over the top": 0.5, "straight beneath": "no atom", "neighbours": {"Si": "1 at 2.37, 1 at 2.50", "Rh": "1 at 2.38, 2 at 2.50, 1 at 2.67"}}], "the parts' distances from each other": [4.59, 4.25, 2.13], "other atoms far off any site, with that distance": [["Rh", 1.14], ["Si", 0.61]]}}, {"form": 10, "energy, eV": {"r²SCAN": 1.15, "PBEsol": 1.18, "RPBE": 1.04}, "in r²SCAN": {"parts": [{"part": "Si vacancy", "site's depth under the top": 0.0}, {"part": "Rh vacancy", "site's depth under the top": 0.1}, {"part": "Rh on Si's site", "site's depth under the top": 0.0}, {"part": "Si adatom", "height over the top": 0.5, "straight beneath": "no atom", "neighbours": {"Si": "1 at 2.38, 1 at 2.47", "Rh": "1 at 2.40, 2 at 2.54, 1 at 2.77"}}], "the parts' distances from each other, from an antisite's lattice site": [2.37, 4.59, 4.24, 2.32, 2.82, 2.08], "other atoms far off any site, with that distance": [["Rh", 1.06]]}}], "hops, with energies likewise": [{"hop": 1, "from form": 2, "to form": 3, "moves": ["Rh goes 1.6 Å, from Rh's site to off the sites"], "saddle, eV": {"r²SCAN": 0.72, "PBEsol": 0.59, "RPBE": 0.58}}, {"hop": 2, "from form": 6, "to form": 3, "moves": ["Si goes 1.51 Å, from Si's site to Rh's site"], "saddle, eV": {"r²SCAN": 0.88, "PBEsol": 0.75, "RPBE": 0.73}}, {"hop": 3, "from form": 4, "to form": 3, "moves": ["Rh goes 1.78 Å, from Rh's site to off the sites", "Si goes 1.61 Å, from Si's site to Rh's site"], "saddle, eV": {"r²SCAN": 0.97, "PBEsol": 0.92, "RPBE": 0.81}}, {"hop": 4, "from form": 1, "to form": 5, "moves": ["Si goes 2.15 Å, from Si's site to off the sites", "Rh goes 1.4 Å, from Rh's site to off the sites", "Si goes 1.37 Å, from Si's site to off the sites"], "saddle, eV": {"r²SCAN": 0.95, "PBEsol": 0.98, "RPBE": 0.94}}, {"hop": 5, "from form": 1, "to form": 8, "moves": ["Rh goes 1.6 Å, from Rh's site to off the sites", "Si goes 1.54 Å, from Si's site to Rh's site"], "saddle, eV": {"r²SCAN": 1.05, "PBEsol": 0.95, "RPBE": 0.89}}, {"hop": 6, "from form": 7, "to form": 1, "moves": ["Si goes 2.11 Å, from off the sites to Si's site"], "saddle, eV": {"r²SCAN": 1.09, "PBEsol": 1.21, "RPBE": 1.03}}, {"hop": 7, "from form": 9, "to form": 10, "moves": ["Si goes 0.6 Å", "Rh goes 0.47 Å"], "saddle, eV": {"r²SCAN": 1.17, "PBEsol": 1.21, "RPBE": 1.06}}, {"hop": 8, "from form": 1, "to form": 7, "moves": ["Si goes 2.47 Å, from Si's site to off the sites"], "saddle, eV": {"r²SCAN": 1.34, "PBEsol": 1.46, "RPBE": 1.26}, "r²SCAN Vineyard prefactor from form 1, THz": 47.0}, {"hop": 9, "from form": 5, "to form": 9, "moves": ["Si goes 1.87 Å, from off the sites to Si's site"], "saddle, eV": {"r²SCAN": 1.4, "PBEsol": 1.39, "RPBE": 1.28}, "r²SCAN Vineyard prefactor from form 1, THz": 170.0}, {"hop": 10, "from form": 4, "to form": 8, "moves": ["Si goes 3.32 Å, from Si's site to Rh's site", "Rh goes 1.69 Å"], "saddle, eV": {"r²SCAN": 1.39, "PBEsol": 1.4, "RPBE": 1.24}, "r²SCAN Vineyard prefactor from form 1, THz": 140.0}, {"hop": 11, "from form": 10, "to form": 1, "moves": ["Si goes 2.07 Å, from off the sites to Si's site", "Rh goes 1.62 Å, from off the sites to Rh's site"], "saddle, eV": {"r²SCAN": 1.41, "PBEsol": 1.47, "RPBE": 1.29}, "r²SCAN Vineyard prefactor from form 1, THz": 54.0}, {"hop": 12, "from form": 1, "to form": 2, "moves": ["Rh goes 2.43 Å, from Rh's site to off the sites", "Si goes 1.38 Å, from Si's site to off the sites"], "saddle, eV": {"r²SCAN": 1.41, "PBEsol": 1.42, "RPBE": 1.25}, "r²SCAN Vineyard prefactor from form 1, THz": 45.0}], "directions": {"along [100]": {"the hops in one period of r²SCAN's route, each in some orientation and sense": [8, 6, 8, 6], "limiting hop": {"r²SCAN": 8, "PBEsol": 12, "RPBE": 12}, "migration barrier, eV": {"r²SCAN": 1.34, "PBEsol": 1.42, "RPBE": 1.25, "spread": "0.17 eV, or 12% of their mean size"}, "activation energy, with its formation, eV": {"r²SCAN": 2.12, "PBEsol": 2.25, "RPBE": 1.91, "spread": "0.34 eV, or 16% of their mean size"}, "rates": {"r²SCAN unstable mode, i THz": 4.1, "r²SCAN Vineyard prefactor from form 1, in the fixed cell, THz": 47.0, "prefactor in a method with another limiting hop or lowest form, from r²SCAN's vibrations of those, as used, THz": {"PBEsol": 45.0, "RPBE": 45.0}, "log10 of the passages over one such saddle each way, per second, over the number of defects in the lowest form": {"100 °C": {"r²SCAN": -4.5, "PBEsol": -5.5, "RPBE": -3.2, "spread": 2.3}, "300 °C": {"r²SCAN": 1.9, "PBEsol": 1.2, "RPBE": 2.7, "spread": 1.5}, "400 °C": {"r²SCAN": 3.6, "PBEsol": 3.0, "RPBE": 4.3, "spread": 1.3}}}, "log10 of the defect's own diffusion coefficient at 300 °C, in cm²/s": {"r²SCAN": -13.1, "PBEsol": -13.7, "RPBE": -12.1}, "log10 of δD, in cm³/s": {"100 °C": {"r²SCAN": -37.7, "PBEsol": -39.3, "RPBE": -34.6, "spread": 4.7}, "300 °C": {"r²SCAN": -27.6, "PBEsol": -28.6, "RPBE": -25.5, "spread": 3.1}, "400 °C": {"r²SCAN": -24.8, "PBEsol": -25.7, "RPBE": -23.0, "spread": 2.7}}, "limiting saddle, in r²SCAN": {"moving atoms": [{"element": "Si", "off the straight line": 0.17, "neighbours": {"Rh": "1 at 2.30, 1 at 2.37", "Si": "1 at 2.72"}, "Bader charge": 0.59}], "structure": {"elements, in order": "Si16Rh16Si31Rh32", "positions": [[3.7912, 13.1199, 6.5], [1.019, 2.8265, 6.5], [1.7532, 6.0158, 8.0449], [4.5255, 3.552, 8.0449], [3.7912, 6.7414, 6.5], [1.019, 9.2051, 6.5], [1.7532, 12.3944, 8.0449], [4.5255, 9.9306, 8.0449], [9.3357, 6.7414, 6.5], [6.5634, 9.2051, 6.5], [7.2977, 12.3944, 8.0449], [10.0699, 9.9306, 8.0449], [9.3357, 13.1199, 6.5], [6.5634, 15.5836, 6.5], [7.2977, 6.0158, 8.0449], [10.0699, 16.3092, 8.0449], [2.7837, 4.4812, 6.5], [0.0115, 5.0866, 6.5], [2.7607, 1.8973, 8.0449], [11.0774, 7.6705, 8.0449], [2.7837, 10.8598, 6.5], [0.0115, 11.4652, 6.5], [2.7607, 8.2759, 8.0449], [11.0774, 14.0491, 8.0449], [8.3282, 10.8598, 6.5], [5.5559, 11.4652, 6.5], [8.3052, 8.2759, 8.0449], [5.5329, 7.6705, 8.0449], [8.3282, 17.2384, 6.5], [5.5559, 5.0866, 6.5], [8.3052, 14.6545, 8.0449], [5.5329, 14.0491, 8.0449], [3.7999, 13.0979, 9.597], [1.0206, 2.8399, 9.6079], [1.7292, 6.0091, 11.1793], [4.5292, 3.5454, 11.14], [3.8005, 13.1438, 12.7034], [1.0653, 2.8268, 12.7455], [4.058, 4.6951, 14.5286], [3.7998, 6.7253, 9.6055], [1.0295, 9.2146, 9.6007], [1.7458, 12.3776, 11.137], [4.5203, 9.9556, 11.1549], [3.7731, 6.6835, 12.6965], [1.0377, 9.23, 12.6615], [1.7398, 12.6042, 14.1331], [4.4427, 9.7042, 14.1482], [9.346, 6.7415, 9.611], [6.563, 9.212, 9.6126], [7.2927, 12.3687, 11.1543], [10.0417, 9.9526, 11.1259], [9.371, 6.764, 12.7325], [6.5577, 9.1802, 12.7626], [7.2293, 12.574, 14.1503], [10.0571, 9.8413, 14.1032], [9.3349, 13.1065, 9.6093], [6.5757, 15.5902, 9.6036], [7.3067, 6.0129, 11.1364], [10.0718, 16.339, 11.1365], [9.3728, 13.1543, 12.7361], [6.5782, 15.5687, 12.6918], [7.3075, 6.1475, 14.122], [10.06, 16.17, 14.1349], [2.7944, 4.4882, 9.5595], [0.018, 5.087, 9.5682], [2.7561, 1.8945, 11.0908], [11.07, 7.6679, 11.1328], [2.8446, 4.4503, 12.5888], [-0.0211, 5.0214, 12.6348], [2.7719, 1.9129, 14.0867], [11.0149, 7.7193, 14.109], [2.7937, 10.8558, 9.5792], [0.0236, 11.4733, 9.5681], [2.7548, 8.2892, 11.1186], [11.0707, 14.03, 11.1127], [2.7775, 10.9109, 12.8013], [0.0291, 11.4485, 12.7889], [2.6804, 8.218, 14.0123], [11.0695, 14.1539, 14.0548], [8.3311, 10.8552, 9.5849], [5.5642, 11.4555, 9.5853], [8.292, 8.296, 11.122], [5.5221, 7.6615, 11.1287], [8.2819, 10.931, 12.8376], [5.5169, 11.4074, 12.8454], [8.2338, 8.2705, 14.0832], [5.4277, 7.5696, 14.0982], [8.3455, 17.2436, 9.5802], [5.5803, 5.083, 9.5779], [8.3031, 14.6764, 11.1143], [5.5286, 14.0133, 11.1092], [8.3524, 17.2674, 12.7706], [5.6002, 4.9935, 12.749], [8.232, 14.6596, 14.0988], [5.472, 14.0849, 14.0522]]}}}, "across [100]": {"the hops in one period of r²SCAN's route, each in some orientation and sense": [11, 8, 6, 4, 9, 7], "limiting hop": {"r²SCAN": 11, "PBEsol": 8, "RPBE": 8}, "migration barrier, eV": {"r²SCAN": 1.41, "PBEsol": 1.46, "RPBE": 1.26, "spread": "0.20 eV, or 14% of their mean size"}, "activation energy, with its formation, eV": {"r²SCAN": 2.19, "PBEsol": 2.29, "RPBE": 1.92, "spread": "0.37 eV, or 17% of their mean size"}, "rates": {"r²SCAN unstable mode, i THz": 3.9, "r²SCAN Vineyard prefactor from form 1, in the fixed cell, THz": 54.0, "prefactor in a method with another limiting hop or lowest form, from r²SCAN's vibrations of those, as used, THz": {"PBEsol": 47.0, "RPBE": 47.0}, "log10 of the passages over one such saddle each way, per second, over the number of defects in the lowest form": {"100 °C": {"r²SCAN": -5.3, "PBEsol": -6.0, "RPBE": -3.3, "spread": 2.7}, "300 °C": {"r²SCAN": 1.4, "PBEsol": 0.9, "RPBE": 2.6, "spread": 1.7}, "400 °C": {"r²SCAN": 3.2, "PBEsol": 2.8, "RPBE": 4.2, "spread": 1.4}}}, "log10 of the defect's own diffusion coefficient at 300 °C, in cm²/s": {"r²SCAN": -13.0, "PBEsol": -13.7, "RPBE": -12.0}, "log10 of δD, in cm³/s": {"100 °C": {"r²SCAN": -37.8, "PBEsol": -39.3, "RPBE": -34.5, "spread": 4.8}, "300 °C": {"r²SCAN": -27.5, "PBEsol": -28.6, "RPBE": -25.4, "spread": 3.2}, "400 °C": {"r²SCAN": -24.7, "PBEsol": -25.6, "RPBE": -22.9, "spread": 2.7}}, "limiting saddle, in r²SCAN": {"moving atoms": [{"element": "Si", "off the straight line": 0.25, "neighbours": {"Rh": "1 at 2.30, 1 at 2.35", "Si": "1 at 2.48, 1 at 2.68"}, "Bader charge": 0.69}, {"element": "Rh", "off the straight line": 0.19, "neighbours": {"Si": "1 at 2.26, 1 at 2.30, 1 at 2.47", "Rh": "1 at 2.71, 1 at 2.76"}, "Bader charge": -0.86}], "structure": {"elements, in order": "Si16Rh16Si31Rh32", "positions": [[3.7912, 13.1199, 6.5], [1.019, 2.8265, 6.5], [1.7532, 6.0158, 8.0449], [4.5255, 3.552, 8.0449], [3.7912, 6.7414, 6.5], [1.019, 9.2051, 6.5], [1.7532, 12.3944, 8.0449], [4.5255, 9.9306, 8.0449], [9.3357, 6.7414, 6.5], [6.5634, 9.2051, 6.5], [7.2977, 12.3944, 8.0449], [10.0699, 9.9306, 8.0449], [9.3357, 13.1199, 6.5], [6.5634, 15.5836, 6.5], [7.2977, 6.0158, 8.0449], [10.0699, 16.3092, 8.0449], [2.7837, 4.4812, 6.5], [0.0115, 5.0866, 6.5], [2.7607, 1.8973, 8.0449], [11.0774, 7.6705, 8.0449], [2.7837, 10.8598, 6.5], [0.0115, 11.4652, 6.5], [2.7607, 8.2759, 8.0449], [11.0774, 14.0491, 8.0449], [8.3282, 10.8598, 6.5], [5.5559, 11.4652, 6.5], [8.3052, 8.2759, 8.0449], [5.5329, 7.6705, 8.0449], [8.3282, 17.2384, 6.5], [5.5559, 5.0866, 6.5], [8.3052, 14.6545, 8.0449], [5.5329, 14.0491, 8.0449], [3.8099, 13.1095, 9.6037], [1.0227, 2.8506, 9.6068], [1.7341, 5.9904, 11.2098], [4.5183, 3.5471, 11.1454], [3.781, 13.1195, 12.7513], [1.0568, 2.8435, 12.7622], [4.4577, 3.4106, 14.1067], [3.7949, 6.7188, 9.6063], [1.0312, 9.2113, 9.5875], [1.7682, 12.4147, 11.1129], [4.5429, 9.9532, 11.1445], [3.7614, 6.6807, 12.7289], [1.0367, 9.2333, 12.5245], [1.6809, 12.4251, 14.2985], [4.4517, 9.7505, 14.1378], [9.3444, 6.7409, 9.6091], [6.5667, 9.2121, 9.6077], [7.2985, 12.3729, 11.1563], [10.0533, 9.9729, 11.1357], [9.3497, 6.7518, 12.696], [6.5722, 9.199, 12.7304], [7.2827, 12.5918, 14.1315], [10.0554, 9.8123, 14.1126], [9.3334, 13.1036, 9.6078], [6.5705, 15.5851, 9.615], [7.2831, 5.9956, 11.1311], [10.0335, 16.3205, 11.1342], [9.4151, 13.1613, 12.7511], [6.6145, 15.5509, 12.74], [7.3037, 6.1332, 14.1029], [11.1803, 16.6627, 14.5635], [2.797, 4.4876, 9.587], [0.0213, 5.0924, 9.5563], [2.7579, 1.8829, 11.1068], [11.0692, 7.7041, 11.119], [2.8622, 4.437, 12.6578], [-0.0137, 5.0343, 12.6774], [2.6675, 1.8382, 14.1186], [11.0026, 7.6624, 14.0785], [2.8015, 10.8594, 9.5832], [0.0255, 11.4714, 9.5563], [2.7622, 8.2892, 11.1079], [11.0684, 14.0093, 11.1236], [2.7734, 10.8971, 12.755], [0.0399, 11.5106, 12.5605], [-0.0259, 8.0285, 14.1114], [13.7632, 14.6563, 14.0018], [8.3365, 10.856, 9.5744], [5.5722, 11.4643, 9.5726], [8.2897, 8.2995, 11.1179], [5.5189, 7.6497, 11.1065], [8.3092, 10.9272, 12.8245], [5.5334, 11.4214, 12.827], [8.2435, 8.2576, 14.0716], [5.4421, 7.6587, 14.0566], [8.3369, 17.2392, 9.5648], [5.5688, 5.0772, 9.593], [8.3016, 14.6722, 11.1241], [5.5311, 14.0256, 11.125], [8.3364, 17.2947, 12.6665], [5.583, 5.0391, 12.7772], [8.3077, 14.6209, 14.108], [5.4542, 14.071, 14.1084]]}}}}, "for reference, copper's vacancy on (111), calculated alike": {"migration barrier, eV": {"r²SCAN": 0.74, "PBEsol": 0.75, "RPBE": 0.63}, "activation energy, with its formation, eV": {"r²SCAN": 1.61, "PBEsol": 1.68, "RPBE": 1.35}}, "run_times": ["r²SCAN relaxation of the crystal, and its stresses in each functional, in the DFT code (8 atoms): 112 s on 16 vCPUs (AMD EPYC).", "r²SCAN relaxation of the clean face in the DFT code (24 atoms): 17 s on 16 vCPUs (AMD EPYC).", "r²SCAN relaxation, 12 runs (95 to 96 atoms): 9 to 14 s each on one H100.", "r²SCAN single point, with a search for lower electronic states, in the DFT code, 23 runs (95 to 96 atoms): 25 to 45 s each on one H100.", "PBEsol single point, with a search for lower electronic states, in the DFT code, 23 runs (95 to 96 atoms): 15 to 28 s each on one H100.", "RPBE single point, with a search for lower electronic states, in the DFT code, 23 runs (95 to 96 atoms): 15 to 33 s each on one H100.", "r²SCAN vibrations in the DFT code (96 atoms): 72 s on one H100.", "search for forms and paths on a learned potential (95 atoms): 2,846 s on 16 vCPUs (AMD EPYC).", "r²SCAN single points on proposed structures in the DFT code, 9 runs (95 atoms): 13 to 24 s each on one H100.", "r²SCAN climbing-image elastic band in the DFT code, 15 runs (95 atoms): 22 to 51 s each on one H100.", "r²SCAN vibrations, for some of the atoms, in the DFT code, 12 runs (95 atoms): 111 to 133 s each on one H100.", "search for forms and paths on a learned potential (95 atoms): 1,608 s on 32 vCPUs (Intel Xeon)."]}